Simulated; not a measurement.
{"formula": "Na3Ca2NpS6", "space_group": "C2/m", "property": "band gap", "method": {"name": "HSE06, without phonons or spin–orbit coupling", "program": "dft", "known_error": "We have no test on such magnets, and in our tests on four magnetic dioxides of actinides HSE06 missed the measured gap by 0.3 eV on average."}, "notes": ["The least direct gap is taken within one spin.", "HSE06's band edges were sought on its k-mesh, at points where the ground state's bands lie at or near their edges, and where its own levels pointed to a narrower gap. So a place that symmetry doesn't fix is usually taken from those bands, and is only rough.", "HSE06 with spin–orbit coupling isn't set up here for magnets.", "Spin–orbit coupling, which is left out, splits a partly filled f shell, and may change this gap markedly.", "Coordinates of k are in the reciprocal axes of the conventional cell.", "The remaining notes are on the crystal's structure and ground state.", "A partly filled 5f shell has several states in r²SCAN, and a calculation can end in one that is up to 0.1 eV per atom above the lowest, with another gap and another ranking of the magnetic orders.", "The ground state's moments on neptunium are the spins alone, without the orbital moments that spin–orbit coupling brings. The real moments on neptunium, and their order, may be quite different, or they may vanish.", "r²SCAN puts the filled 5f levels of neptunium too high and the empty ones too low, so the real gap may be much wider than r²SCAN's.", "r²SCAN can choose the wrong magnetic order, or give one to a crystal that really has none."], "caution": "The crystal's structure or ground state is in some doubt; see the notes after the results.", "structure": {"cell": {"a": 6.965, "b": 12.014, "c": 6.961, "beta": 109.37}, "sites": [["Na", "2a", 0, 0, 0], ["Na", "4g", 0, 0.3312, 0], ["Ca", "4h", 0, 0.1674, 0.5], ["Np", "2d", 0, 0.5, 0.5], ["S", "4i", 0.2634, 0, 0.7243], ["S", "8j", 0.2344, 0.3438, 0.7305]], "relaxed_in": "r²SCAN", "starting_structure": "a calculated one from the Alexandria database"}, "values": {"band_gap_eV": 1.9, "gap_type": "indirect", "valence_top_at": "near k = (0.69, 0, −0.4)", "conduction_bottom_at": "zone-boundary point k = (0, 0, 0.5)", "least_direct_gap_eV": 1.99, "least_direct_gap_at": "zone-boundary point k = (0.5, 0.5, −0.5)", "band_gap_with_spin_orbit_eV": null}, "ground_state": {"method": "r²SCAN", "program": "dft", "energy_above_hull_meV_per_atom": 17, "band_gap_eV": 0.81, "magnetic_order": "ferromagnetic", "kind_of_order_is_decided_in_this_method": false}, "notes_on_the_results": {"notes": ["Both edges belong to the majority spin.", "The remaining notes are on the crystal's structure and ground state.", "The magnetic order is undecided, since the states that were compared may fill their orbitals differently."]}, "run_times": {"this_property": ["HSE06 single point with band energies, 2 runs (12 atoms, 3×3×3 k-mesh, bands at 6 k-points, spin-polarised): 2.7 to 4.3 min each on 16 vCPUs.", "PBEsol+U single point, 2 runs (12 atoms, 12 k-points, spin-polarised): 10 to 93 s each on 4 vCPUs (Intel Xeon).", "PBEsol+U search for the lowest filling of the orbitals (12 atoms, 12 k-points, spin-polarised, light settings): 3.0 min on 4 vCPUs (Intel Xeon).", "Together these used 2.2 vCPU-hours."]}}